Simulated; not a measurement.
{"formula": "Al2SiSe", "space_group": "I-42d", "property": "infrared spectrum", "method": {"name": "r²SCAN, from the harmonic vibrations at Γ and the Born charges", "program": "dft", "known_error": "In our tests of r²SCAN on 200 measured infrared and Raman lines of 41 crystals, half of the frequencies were within 1.6% and nine in ten within 7%, soft ones worst, but no intensity was compared with a measurement."}, "notes": ["By symmetry, the optical modes are A1 + 3B1, seen in Raman spectra alone; 3B2 + 6E, seen in both Raman and infrared spectra; and 2A2, seen in neither.", "Only a few kinds of bond are examined in naming a mode's motion, so it may also stretch others.", "The lines are at their harmonic, transverse frequencies. Stability away from Γ wasn't calculated. Intensities are areas, averaged over directions and for a mole of the formula as it's written. A relative one has the largest as 100, and is null where symmetry forbids the line. Brackets give the direction of the field that is absorbed. Only the main shares of the kinetic energy are given.", "The remaining notes are on the crystal's structure and ground state.", "The gap in r²SCAN is typically 20 to 30% too narrow, by our tests."], "caution": "Some of these results are doubtful; see the notes after them.", "values": {"infrared_active_lines": 9, "strongest_line_cm-1": 460, "its_intensity_km_per_mol": 371, "total_intensity_km_per_mol": 1568, "highest_polar_longitudinal_frequency_cm-1": 496, "lines": [{"frequency_cm-1": 103, "symmetry": "E (⊥ c)", "relative_intensity": 0, "raman_active": true, "kinetic_energy": "Se 55%, Al 36%"}, {"frequency_cm-1": 139, "symmetry": "B1", "relative_intensity": null, "raman_active": true, "kinetic_energy": "Se 74%, Al 19%"}, {"frequency_cm-1": 146, "symmetry": "E (⊥ c)", "relative_intensity": 1, "raman_active": true, "kinetic_energy": "Al 54%, Si 37%"}, {"frequency_cm-1": 157, "symmetry": "B2 (∥ c)", "relative_intensity": 2, "raman_active": true, "kinetic_energy": "Al 37%, Si 34%, Se 29%"}, {"frequency_cm-1": 202, "symmetry": "E (⊥ c)", "relative_intensity": 20, "raman_active": true, "kinetic_energy": "Se 49%, Al 30%, Si 22%", "motion": "stretches Al–Se"}, {"frequency_cm-1": 213, "symmetry": "B1", "relative_intensity": null, "raman_active": true, "kinetic_energy": "Al 53%, Se 26%, Si 21%", "motion": "stretches Al–Se"}, {"frequency_cm-1": 241, "symmetry": "E (⊥ c)", "relative_intensity": 74, "raman_active": true, "kinetic_energy": "Al 60%, Se 37%", "motion": "stretches Al–Se"}, {"frequency_cm-1": 244, "symmetry": "B2 (∥ c)", "relative_intensity": 55, "raman_active": true, "kinetic_energy": "Al 78%, Se 22%", "motion": "stretches Al–Se"}, {"frequency_cm-1": 306, "symmetry": "A2", "relative_intensity": null, "raman_active": false, "kinetic_energy": "Al 100%", "motion": "stretches Al–Se"}, {"frequency_cm-1": 315, "symmetry": "A1", "relative_intensity": null, "raman_active": true, "kinetic_energy": "Al 100%", "motion": "stretches Al–Se"}, {"frequency_cm-1": 391, "symmetry": "A2", "relative_intensity": null, "raman_active": false, "kinetic_energy": "Al 100%", "motion": "stretches Al–Si"}, {"frequency_cm-1": 392, "symmetry": "E (⊥ c)", "relative_intensity": 87, "raman_active": true, "kinetic_energy": "Si 62%, Al 37%", "motion": "stretches Al–Si"}, {"frequency_cm-1": 403, "symmetry": "B1", "relative_intensity": null, "raman_active": true, "kinetic_energy": "Si 72%, Al 28%", "motion": "stretches Al–Si"}, {"frequency_cm-1": 460, "symmetry": "E (⊥ c)", "relative_intensity": 100, "raman_active": true, "kinetic_energy": "Si 51%, Al 49%", "motion": "stretches Al–Si"}, {"frequency_cm-1": 476, "symmetry": "B2 (∥ c)", "relative_intensity": 82, "raman_active": true, "kinetic_energy": "Al 51%, Si 49%", "motion": "stretches Al–Si"}]}, "structure": {"cell": {"a": 5.702, "c": 11.528}, "sites": [["Al", "8d", 0.2298, 0.25, 0.125], ["Si", "4a", 0, 0, 0], ["Se", "4b", 0, 0, 0.5]], "relaxed_in": "r²SCAN", "starting_structure": "a calculated one from the Alexandria database"}, "ground_state": {"method": "r²SCAN", "program": "dft", "energy_above_hull_meV_per_atom": 71, "magnetic_order": "none"}, "notes_on_the_results": {"notes": ["The second strongest line, at 392 cm⁻¹, is 87% as strong as the strongest, so a small error could make them change places.", "The Born charges, as means over directions and each element's atoms, are 2.15 for Al, −1.75 for Si and −2.55 for Se."]}, "run_times": {"this_property": ["r²SCAN DFPT Γ-point phonons, permittivity and Born charges with their ground state (8 atoms, 75 k-points, further k-points of its own for the field's response): 26 s on 16 vCPUs (AMD EPYC)."]}}